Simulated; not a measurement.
{"formula": "Ag2RuF6", "space_group": "P4/mnc", "property": "band gap", "method": {"name": "HSE06, without phonons or spin–orbit coupling", "program": "dft", "known_error": "In our one test on a magnet of a 4d or 5d metal HSE06's gap was about 2 eV wider than the measured one, and in 44 magnetic insulators of 3d metals it missed by 0.7 eV on average."}, "notes": ["The remaining notes are on the crystal's structure and ground state.", "r²SCAN can choose the wrong magnetic order, or give one to a crystal that really has none."], "caution": "The crystal's structure or ground state is in some doubt; see the notes after the results.", "values": {"band_gap_eV": 2.5, "gap_type": "indirect", "valence_top_at": "A", "conduction_bottom_at": "R", "least_direct_gap_eV": 2.53, "least_direct_gap_at": "A"}, "structure": {"cell": {"a": 5.857, "c": 7.698}, "sites": [["Ag", "4d", 0, 0.5, 0.25], ["Ru", "2a", 0, 0, 0], ["F", "4e", 0, 0, 0.244], ["F", "8h", 0.1482, 0.2989, 0]], "relaxed_in": "r²SCAN", "starting_structure": "a calculated one from the Alexandria database"}, "ground_state": {"method": "r²SCAN", "program": "dft", "energy_above_hull_meV_per_atom": 32, "band_gap_eV": 0.68, "magnetic_order": "antiferromagnetic"}, "notes_on_the_results": {"notes": ["The remaining notes are on the crystal's structure and ground state.", "The crystal lies 32 meV per atom above another structure of this formula, one from OQMD in space group P4_2/mnm.", "The ground state leaves out spin–orbit coupling, which is strong on Ru, and can change or remove the moments, and with them the order and any gap."]}, "run_times": {"this_property": ["HSE06 single point (18 atoms, 32 k-points, spin-polarised): 35 s on 16 vCPUs (Intel Xeon)."]}}